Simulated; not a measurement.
{"formula": "LaMg3Cu8", "space_group": "R3m", "property": "optical response and colour of a metal", "method": {"name": "r²SCAN", "program": "dft", "known_error": "In our tests on 21 metals, its reflectance near 633 nm missed the measured one by 4 percentage points in the median, but by 19 to 28 in copper, TiN and AuAl₂, and in an earlier test by 38 in VN."}, "notes": ["The spectrum is that of independent particles, without local fields or spin–orbit coupling. The free electrons' damping isn't calculated, but taken as 0.1 eV. The transitions between bands are smeared by 0.1 eV, and their lifetimes, which would smooth peaks and dips, are left out.", "A reflectance is a flat surface's at normal incidence, and the colour is that of its mirror reflection in daylight. They and ε are means over polarisations. The film is free-standing and has that mean ε, and the sunlight is AM1.5G. The sphere is far smaller than the wavelength, and a value for a range is a mean over photon energy.", "r²SCAN puts the filled d bands of Cu too high, so any transitions from them begin too low, in a true metal by some tenths of an eV. r²SCAN misplaces the f levels of La, so the transitions from or to them are unreliable.", "The lowest plasmon is taken as the first energy at which ε₁ rises through zero with an ε₂ under 2, or under 5 if that zero is sharp. The strongest peak of energy loss can lie far higher. Over 8 eV ε₁ often grazes zero, so the plasmon can be many eV wide, and another zero could have counted. Its energy hasn't been tested against measurement."], "values": {"unscreened_plasma_energy_of_free_electrons_eV": 3.57, "least_unscreened_plasma_energy_over_polarisations_eV": 3.06, "polarisation_of_plasmon_and_onset": "along c", "lowest_plasmon_eV": 11.44, "interband_onset_eV": null, "reflectance_percent": {"450 nm": 51, "550 nm": 65, "633 nm": 69, "650 nm": 70}, "permittivity_at_633_nm": {"ε1": -12, "ε2": 13}, "interband_ε2": {"0.5 eV": 149, "0.75 eV": 84, "1 eV": 48, "1.25 eV": 34, "1.5 eV": 21, "2 eV": 13, "3 eV": 11, "5 eV": 5.4}, "plasmonic_quality_−ε1/ε2_at_633_nm": 0.9, "colour_CIELAB": {"L*": 84, "a*": 0, "b*": 12, "C*": 12}, "sunlight_absorbed_by_an_opaque_piece_percent": 29, "daylight_through_a_10_nm_film_percent": 34, "width_of_hyperbolic_range_eV": 0.0, "absorption_of_a_small_sphere_in_water_um2_per_um3": {"400 to 700 nm": 22, "700 to 1350 nm": 3.3}, "mean_interband_ε2_from_800_to_2500_nm": 61}, "structure": {"cell": {"a": 5.017, "c": 25.198}, "sites": [["La", "3a", 0, 0, 0], ["Mg", "3a", 0, 0, 0.1293], ["Mg", "3a", 0, 0, 0.4953], ["Mg", "3a", 0, 0, 0.6114], ["Cu", "3a", 0, 0, 0.3093], ["Cu", "3a", 0, 0, 0.8119], ["Cu", "9b", 0.1661, 0.8339, 0.3991], ["Cu", "9b", 0.1684, 0.8316, 0.8918]], "relaxed_in": "r²SCAN", "starting_structure": "a calculated one from the Alexandria database"}, "ground_state": {"method": "r²SCAN", "program": "dft", "energy_above_hull_meV_per_atom": 31, "magnetic_order": "none"}, "notes_on_the_results": {"notes": ["The free electrons' plasma energy is 3.57 eV (3.1 across c and 4.4 along c). The plasmon is given for light polarised along c, where the crystal conducts best. With the transitions between bands, the lowest plasmon lies at 11.44 eV, where that polarisation's ε₁ rises through zero and ε₂, with the free electrons' part, is 1.1.", "For light polarised along c, the ε₂ of the transitions between bands is already over 1 at 0.3 eV, the lowest energy that is looked at, so no onset is given. A clear window, in which it stays under 1 just above the plasmon, is looked for only where the plasmon lies under 5 eV.", "At 633 nm, depending on the polarisation, it reflects 67% across c and 72% along c, a contrast of 5 points.", "The absorption of a small sphere of it in water has no strong, clear peak between 0.5 and 5 eV, but rises to 93 μm² per μm³ by 5 eV. The sphere's plasmon needs ε₁ near −3.5 and a small ε₂."]}, "run_times": {"this_property": ["r²SCAN single point with independent-particle optics (12 atoms, 392 k-points, 166 bands, k·p interpolation between the k-points): 2.7 min on 4 vCPUs (AMD EPYC)."]}}